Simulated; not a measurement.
{"formula": "Ti2TaZn", "space_group": "P4/mmm", "property": "relaxed structure and formation energy", "method": {"name": "r²SCAN", "program": "dft", "known_error": "On alloys and other crystals with few anions or none in our tests, it missed measured formation enthalpies by 0.05 eV per atom and volumes by 1.5% on average. Its competing phases and elements may have used any of our builds. Put on one zero, their energies agreed within 0.13 meV per atom in nine of ten, but about one magnetic run in fifty ended in another state."}, "notes": ["The values with spin–orbit coupling rest on a further run, with no atom moved. All the others leave it out.", "The hull is built from a list of measured and predicted phases of these elements, in the same method. Most of those were relaxed by a learned potential and then loosely by DFT, which in a few left the potential's cell as it was.", "In our tests the cohesive energies of 22 transition metals missed by 0.4 eV per atom on average, and a compound carries its elements' errors in proportion.", "The states at the Fermi level are averaged over about 0.1 eV.", "The formation energy is relative to ω-Ti (lower in r²SCAN than its usual form), bcc Ta and hcp Zn.", "Our list of phases has no other structure of this formula, so none was compared.", "This is the lowest state found from eight collinear starts."], "values": {"formation_energy_eV_per_atom": -0.072, "energy_above_hull_meV_per_atom": 66, "cohesive_energy_eV_per_atom": 4.77, "band_gap_eV": 0.0, "states_at_fermi_level_per_eV_per_atom": 0.64, "unenhanced_sommerfeld_coefficient_mJ_per_K2_per_mol_of_atoms": 1.5, "density_g_per_cm3": 8.75, "volume_Å3_per_atom": 16.22, "magnetic_order": "none", "formation_energy_with_spin_orbit_eV_per_atom": -0.071, "band_gap_with_spin_orbit_eV": 0.0, "states_at_fermi_level_with_spin_orbit_per_eV_per_atom": 0.68, "dimensions_of_bonding": 3, "is_polar": false, "nearest_neighbours_Å": {"Ti–Ta": 2.84, "Ti–Zn": 2.84}, "neighbours": {"Ti": "4 Ta at 2.84 Å, 4 Zn at 2.84 Å and 4 Ti at 2.85 Å [cuboctahedron]", "Ta": "8 Ti at 2.84 Å and 4 Zn at 2.85 Å [cuboctahedron]", "Zn": "8 Ti at 2.84 Å and 4 Ta at 2.85 Å [cuboctahedron]"}, "shortest_distances_of_other_pairs_Å": {"Ta–Ta": 3.98, "Zn–Zn": 3.98}, "lowest_mixture_of_other_formulas": [{"formula": "Ti2Zn", "space_group": "I4/mmm", "share_of_atoms": 0.75, "formation_energy_eV_per_atom": -0.18, "structure_is_from": "the Materials Project"}, {"formula": "Ta", "space_group": "P-42_1m", "share_of_atoms": 0.25, "formation_energy_eV_per_atom": -0.01, "lies_below_the_elements_reference": true, "structure_is_from": "the Materials Project"}], "energy_above_that_mixture_meV_per_atom": 66}, "structure": {"cell": {"a": 4.038, "c": 3.981}, "sites": [["Ti", "2e", 0, 0.5, 0.5], ["Ta", "1a", 0, 0, 0], ["Zn", "1c", 0.5, 0.5, 0]], "relaxed_in": "r²SCAN", "before_relaxation": {"source": "a calculated one from the Alexandria database", "space_group": "P4/mmm", "cell": {"a": 4.061, "c": 3.989}, "sites": [["Ti", "2e", 0, 0.5, 0.5], ["Ta", "1a", 0, 0, 0], ["Zn", "1c", 0.5, 0.5, 0]]}}, "notes_on_the_results": {"notes": ["DFT reaches this structure both by itself and after a learned potential has taken the relaxation's first steps. No distortion of lower symmetry was looked for, except any that an order of spins or orbitals brings, so the crystal may be unstable against one."]}, "run_times": {"relaxation_and_ground_state": ["The learned potential PET-MAD, first guess at the structure, which DFT may not use (4 atoms): 11 s on 4 vCPUs (AMD EPYC).", "r²SCAN single point, 11 runs: from 4 s (4 atoms, 432 k-points, light settings) to 24 s (8 atoms, 216 k-points, spin-polarised, light settings) on 4 vCPUs (Intel Xeon), summing to 2.5 min.", "r²SCAN single point (8 atoms, 1,620 k-points, spin-polarised): 38 s on 16 vCPUs (Intel Xeon).", "r²SCAN relaxation, 3 runs (4 atoms): from 5 s (588 k-points, 2 steps) to 9 s (588 k-points, 8 steps) on 4 vCPUs (Intel Xeon), summing to 19 s.", "r²SCAN relaxation, 2 runs (4 atoms, 5 steps): 16 s (3,168 k-points) and 17 s (3,240 k-points) on 16 vCPUs (Intel Xeon).", "r²SCAN single point with band energies (4 atoms, 686 k-points, bands at 307 k-points): 14 s on 4 vCPUs (Intel Xeon).", "r²SCAN single point with density of states (4 atoms, 2,000 k-points): 14 s on 4 vCPUs (Intel Xeon).", "r²SCAN+SOC single point with density of states (4 atoms, 2,000 k-points): 19 s on 16 vCPUs (Intel Xeon).", "Together these used 38 vCPU-minutes."]}}